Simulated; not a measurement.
{"formula": "ScInVCl6", "space_group": "P-31c", "property": "refractive index and optical absorption", "method": {"name": "r²SCAN+U+rVV10 by independent particles, moved to HSE06's gap, without excitons, local fields, phonons or spin–orbit coupling", "program": "dft", "known_error": "We have no test on magnets, and in our tests on 54 other crystals with direct gaps over 1.2 eV, it missed the refractive index measured below the gap by 3% on average."}, "notes": ["In a magnet one shift for all transitions is crude, and those within an ion's own shell, which colour many such crystals, are missing.", "Spin–orbit coupling, which is left out, may change the gap and this spectrum.", "The onsets share the error of HSE06's gap. In our tests on 44 magnetic insulators of 3d metals, HSE06 missed the measured gap, mostly an edge of absorption, by 0.7 eV on average, and was usually too wide.", "Coordinates of k are in the reciprocal axes of the conventional cell.", "The remaining notes are on the crystal's structure and ground state.", "In our tests on five chlorides and bromides, the gap in r²SCAN with a U was up to 1.5 eV too narrow.", "r²SCAN+U+rVV10 can choose the wrong magnetic order, or give one to a crystal that really has none."], "caution": "The crystal's structure or ground state is in some doubt; see the notes after the results.", "structure": {"cell": {"a": 6.419, "c": 13.891}, "sites": [["Sc", "2c", "1/3", "2/3", 0.25], ["In", "2b", 0, 0, 0], ["V", "2d", "2/3", "1/3", 0.25], ["Cl", "12i", 0.0001, 0.3663, 0.6472]], "relaxed_in": "r²SCAN+U+rVV10 (U = 1 eV on V)", "starting_structure": "a calculated one from the Alexandria database"}, "values": {"refractive_index_at_long_wavelengths": 1.89, "electronic_permittivity": 3.56, "refractive_index_at_589_nm": 1.95, "refractive_index_at_589_nm_by_polarisation": {"across c": 1.95, "along c": 1.97}, "birefringence_at_long_wavelengths": 0.015, "birefringence_at_589_nm": 0.017, "abbe_number": 16, "onset_of_direct_absorption_at_1_per_μm_eV": 3.17, "onset_above_band_gap_eV": 0.05, "onset_of_direct_absorption_at_10_per_μm_eV": 3.31, "direct_absorption_at_589_nm_per_μm": 0, "efficiency_of_an_ideal_solar_cell_0.5_μm_thick_by_direct_absorption_percent": 2.1}, "ground_state": {"method": "r²SCAN+U+rVV10", "program": "dft", "energy_above_hull_meV_per_atom": 21, "magnetic_order": "antiferromagnetic", "kind_of_order_is_decided_in_this_method": false}, "notes_on_the_results": {"notes": ["Every transition is moved up by 1.00 eV, which makes the least direct gap 3.15 eV, as in HSE06. The band gap in HSE06 is 3.12 eV, and without phonons nothing is absorbed between the two.", "The transition across r²SCAN+U+rVV10's least direct gap, at a point near k = (0.57, −0.14, 0.11), is weak: its Kane energy 2|p|²/m is 0.01 eV, as a mean over polarisations (0.01 across c and 0.02 along c). The first transition at that point whose mean Kane energy is 1 eV or more lies 1.29 eV higher.", "The polarisations' onsets lie close together: their spread, from where one reaches 1 per μm to where all do, is 0.02 eV.", "Up to 10 eV, the mean ε₂, smoothed by 0.1 eV, has 6 peaks, of which the lowest in energy and the most prominent are 1.2 at 3.4 eV, 2.6 at 4.4 eV, 4.5 at 6.3 eV and 4.0 at 7.2 eV.", "Sunlight (AM1.5G) offers 1.3 mA/cm² above the band gap of 3.12 eV, of which a film 500 nm thick on a mirror, with no reflection at its front, absorbs 0.8. With only the radiative loss of a perfect absorber with that gap, a film's efficiency would be 2.1%.", "The remaining notes are on the crystal's structure and ground state.", "The magnetic order is undecided, since the lowest states are too close to rank with confidence.", "The gap depends on the order: in r²SCAN+U+rVV10 and on the same k-points, another state, with a net moment of 3.0 μB per formula unit, has a gap that is 0.15 eV narrower."]}, "run_times": {"this_property": ["HSE06 single point with band energies (18 atoms, 32 k-points, bands at 2 k-points, spin-polarised): 2.2 min on 16 vCPUs (Intel Xeon).", "r²SCAN+U+rVV10 single point with independent-particle optics (18 atoms, 108 k-points, 188 bands, k·p interpolation between the k-points, spin-polarised): 1.8 min on 16 vCPUs (Intel Xeon).", "r²SCAN+U+rVV10 single point with independent-particle optics (18 atoms, 108 k-points, 1 k-point for the optics, 53 empty bands, spin-polarised): 68 s on 16 vCPUs (Intel Xeon).", "Together these used 82 vCPU-minutes."]}}